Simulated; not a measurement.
{"formula": "Sr2Ag6ZnIn", "space_group": "C2/m", "property": "optical response and colour of a metal", "method": {"name": "r²SCAN", "program": "dft", "known_error": "In our tests on 21 metals, its reflectance near 633 nm missed the measured one by 4 percentage points in the median, but by 19 to 28 in copper, TiN and AuAl₂, and in an earlier test by 38 in VN."}, "notes": ["The spectrum is that of independent particles, without local fields or spin–orbit coupling. The free electrons' damping isn't calculated, but taken as 0.1 eV. The transitions between bands are smeared by 0.1 eV, and their lifetimes, which would smooth peaks and dips, are left out.", "A reflectance is a flat surface's at normal incidence, and the colour is that of its mirror reflection in daylight. They and ε are means over polarisations. The film is free-standing and has that mean ε, and the sunlight is AM1.5G. The sphere is far smaller than the wavelength, and a value for a range is a mean over photon energy.", "r²SCAN puts the filled d bands of Ag too high, so any transitions from them begin too low, in a true metal by some tenths of an eV.", "The lowest plasmon is taken as the first energy at which ε₁ rises through zero with an ε₂ under 2, or under 5 if that zero is sharp. The strongest peak of energy loss can lie far higher."], "structure": {"cell": {"a": 12.898, "b": 5.675, "c": 9.108, "beta": 132.32}, "sites": [["Sr", "4i", 0.2459, 0, 0.7024], ["Ag", "4i", 0.2469, 0, 0.0899], ["Ag", "8j", 0.0114, 0.248, 0.7705], ["Zn", "2a", 0, 0, 0], ["In", "2d", 0, 0.5, 0.5]], "relaxed_in": "r²SCAN", "starting_structure": "a calculated one from the Alexandria database"}, "values": {"unscreened_plasma_energy_of_free_electrons_eV": 4.13, "least_unscreened_plasma_energy_over_polarisations_eV": 3.3, "polarisation_of_plasmon_and_onset": "in the direction in which the crystal conducts best", "lowest_plasmon_eV": 8.0, "interband_onset_eV": null, "reflectance_percent": {"450 nm": 72, "550 nm": 75, "633 nm": 72, "650 nm": 72}, "permittivity_at_633_nm": {"ε1": -13, "ε2": 12}, "interband_ε2": {"0.5 eV": 93, "0.75 eV": 58, "1 eV": 34, "1.25 eV": 23, "1.5 eV": 17, "2 eV": 12, "3 eV": 2.9, "5 eV": 3.6}, "plasmonic_quality_−ε1/ε2_at_633_nm": 1.0, "colour_CIELAB": {"L*": 89, "a*": -2, "b*": 2, "C*": 3}, "sunlight_absorbed_by_an_opaque_piece_percent": 25, "daylight_through_a_10_nm_film_percent": 37, "width_of_hyperbolic_range_eV": 0.0, "absorption_of_a_small_sphere_in_water_um2_per_um3": {"400 to 700 nm": 34, "700 to 1350 nm": 4.0}, "mean_interband_ε2_from_800_to_2500_nm": 41}, "ground_state": {"method": "r²SCAN", "program": "dft", "energy_above_hull_meV_per_atom": 102, "magnetic_order": "none"}, "notes_on_the_results": {"notes": ["The free electrons' plasma energy is 4.13 eV (5.1 at 11° from c, 3.8 along b and 3.3 at 32° from a). The plasmon is given for light polarised in the direction in which the crystal conducts best. That polarisation's ε₁ first rises through zero at 4.25 eV, but with an ε₂ of 2.5 that is too damped to count as a plasmon. With such a loss a zero counts only if its width is under a fifth of its energy, and this one's width is 2.12 eV. The lowest zero that is sharp, or has little loss, is the plasmon at 8.00 eV.", "Up to 8 eV, the mean ε₂ of the transitions between bands has a local peak of 3.8 at 4.6 eV. For light polarised in the direction in which the crystal conducts best, the ε₂ of the transitions between bands is already over 1 at 0.3 eV, the lowest energy that is looked at, so no onset is given. A clear window, in which it stays under 1 just above the plasmon, is looked for only where the plasmon lies under 5 eV.", "At 633 nm, by axis, ε is −15 + 8.0i at 12° from c, −13 + 12i along b and −10 + 17i at 31° from a. Depending on the polarisation, the reflectance runs from 66 to 80%, a contrast of 14 points.", "Between 0.5 and 5 eV, a small sphere of it in water absorbs with its most prominent peak at 3.22 eV, where its cross-section for each volume is 133 μm² per μm³ and ε is −3.2 + 2.1i for the polarisation that absorbs most. The sphere's plasmon needs ε₁ near −3.5 and a small ε₂.", "From 7.65 eV to 8 eV, the highest that is looked at, ε₁ is negative for one polarisation and positive for another, and that is the widest of several such stretches. But to count as hyperbolic it has to be larger in size than ε₂ in both, and no such range is 0.05 eV wide. Within that stretch it comes nearest at 7.81 eV, where ε is −0.11 + 1.5i at 11° from c and 0.10 + 1.4i along b."]}, "run_times": {"this_property": ["r²SCAN single point with independent-particle optics (10 atoms, 256 k-points, 128-point k-mesh for the optics, 160 bands, k·p interpolation between the k-points): 37 s on 16 vCPUs (AMD EPYC)."]}}